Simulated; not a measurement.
{"formula": "NiCr2O4", "space_group": "Ima2", "property": "vacancy", "of": {"defect": "Ni vacancy", "charge": 0}, "method": {"name": "r²SCAN+U (U = 2.4 eV on Ni and 1 eV on Cr) supercell, relaxed in a fixed cell", "program": "dft", "known_error": ""}, "notes": ["It is in an antiferromagnetic supercell of 112 atoms that repeats every 11.7 Å.", "With a U, the energy of elemental Ni has a shift that is fitted to measured formation enthalpies.", "In the compound the chemical potential of Ni is at most its element's, and wherever it is lower, the vacancy costs less by as much.", "Only the neutral defect was calculated, though in a crystal with a gap a charged one may cost less.", "The remaining notes are on the crystal's structure and ground state.", "In our tests on oxides, the gap in r²SCAN with a U missed measured ones by 0.5 eV on average, and was about as often too wide as too narrow.", "r²SCAN+U can choose the wrong magnetic order, or give one to a crystal that really has none.", "With a U, an order of the d orbitals can distort a crystal far more than it really does."], "caution": "Some of these results are doubtful; see the notes after them.", "values": {"formation_energy_with_its_atom_put_in_its_element_eV": 3.34, "element_as": "Ni's fitted energy", "change_of_net_moment_muB": 2.1}, "structure": {"cell": {"a": 6.063, "b": 8.172, "c": 5.83}, "sites": [["Ni", "4b", 0.25, 0.1336, 0], ["Cr", "4a", 0, 0, 0.4994], ["Cr", "4b", 0.25, 0.7484, 0.2444], ["O", "4b", 0.25, 0.5045, 0.224], ["O", "4b", 0.25, 0.5085, 0.7734], ["O", "8c", 0.0291, 0.7428, 0.9958]], "relaxed_in": "r²SCAN+U (U = 2.4 eV on Ni and 1 eV on Cr)", "starting_structure": "a measured one from the Crystallography Open Database"}, "ground_state": {"method": "r²SCAN+U", "program": "dft", "energy_above_hull_meV_per_atom": 22, "magnetic_order": "antiferromagnetic", "kind_of_order_is_decided_in_this_method": false}, "notes_on_the_results": {"notes": ["Relaxing moves the nearest atoms: 4 O by 0.08 to 0.19 Å outwards.", "The crystal's gap in r²SCAN+U is 2.33 eV, and the vacancy leaves 2.0 empty states about 0.2 eV above the valence band.", "If Ni's charge in the crystal is +2, as was assumed, its vacancy leaves two holes. A U can hold them on single atoms, so relaxations were started with them on chosen atoms, and with none chosen. In the lowest, no single atom with a U takes up much of them. Every start ended in that state. No start put a lone hole on a single anion. Other placements may be lower.", "A learned potential (PET-OMat) gave DFT its first guess. It also pushed the atoms around this vacancy to look for other minima, and the lowest that it reached in that way led DFT to a higher form. Two further starting structures for DFT had a new bond between two of the vacancy's anions. Those gave no clearly lower form. Also relaxed: the same site from a pushed guess, 0.11 eV higher (its largest move is Ni's 1.69 Å and its shortest new contact is Ni–O at 2.10 Å).", "The remaining notes are on the crystal's structure and ground state.", "The crystal's structure is within 0.1 Å of space group Imma.", "The crystal's relaxation began in space group Fd-3m with 14 atoms in the primitive cell, and didn't keep that symmetry.", "The magnetic order is undecided, since the lowest states are too close to rank with confidence.", "In rougher runs, whose k-points may differ, another magnetic order lies only 0.7 meV per Ni or Cr atom above the one that is given, and has a gap in r²SCAN+U that is about 0.5 eV narrower."]}, "run_times": {"this_property": ["The learned potential PET-OMat, relaxations of a supercell with a vacancy (111 atoms, 1 defect position): 90 s on 16 vCPUs (AMD EPYC).", "r²SCAN+U single point, 7 runs (spin-polarised): from 17 s (28 atoms, 64 k-points) to 7.0 min (111 atoms, 16 k-points) on 16 vCPUs, summing to 22 min.", "r²SCAN+U single point (28 atoms, 32 k-points, spin-polarised): 30 s on 4 vCPUs (Intel Xeon).", "r²SCAN+U relaxation in a fixed cell, 13 runs (8 k-points, spin-polarised): from 2.3 min (112 atoms, 5 steps) to 33 min (111 atoms, 22 steps) on 16 vCPUs, summing to 2.8 h.", "Together these used 51 vCPU-hours.", "Its runs, timed or not, include those on the perfect crystal, but not any shared ones behind its element's energy."]}}